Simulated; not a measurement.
{"formula": "HfRh6Ge3P", "space_group": "P-6m2", "property": "Bader charges", "method": {"name": "r²SCAN, with Bader's analysis of the density", "program": "our DFT code", "known_error": "In our tests on over 100 crystals, our DFT code's and VASP's mean charges of an element differed by 0.01 e in the median, and by about 0.3 e at most, in perchlorates, where our DFT code's match a calculation with all the electrons."}, "notes": ["Sites are numbered by element in the order of the structure's list, and are given only where an element's atoms differ by 0.05 e or more.", "A Bader charge is not an oxidation state: in a salt it's usually smaller, and in an alloy it also counts how the atoms share the space.", "Our own script averages the atoms' charges, and gives any maximum of the density on a bond between two like atoms of a non-metal or metalloid to those atoms.", "Electrons between the atoms, as in an electride, count as an atom's unless the density has a maximum there.", "The values leave out spin–orbit coupling."], "structure": {"cell": {"a": 7.037, "c": 3.759}, "sites": [["Hf", "1a", 0, 0, 0], ["Rh", "3j", 0.5272, 0.4728, 0], ["Rh", "3k", 0.1986, 0.8014, 0.5], ["Ge", "3k", 0.8059, 0.1941, 0.5], ["P", "1c", "1/3", "2/3", 0]], "relaxed_in": "r²SCAN", "starting_structure": "a calculated one, made by putting other elements into a structure from the Materials Project or the Crystallography Open Database and relaxing it with the learned potential PET-OMat"}, "values": {"mean_charges_e": {"Hf": 1.84, "Rh": -0.41, "Ge": 0.23, "P": -0.07}, "charges_of_unlike_sites_e": {"Rh1": -0.31, "Rh2": -0.51}, "mean_basin_volumes_Å3": {"Hf": 14.7, "Rh": 15.8, "Ge": 13.4, "P": 11.7}}, "ground_state": {"method": "r²SCAN", "program": "our DFT code", "energy_above_hull_meV_per_atom": 72, "magnetic_order": "none"}, "run_times": {"this_property": ["Our DFT code, r²SCAN single point with Bader charges (11 atoms, 637 k-points): 53 s on 4 vCPUs (AMD EPYC)."]}}